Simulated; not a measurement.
{"formula": "Pd2Pt3Al2", "space_group": "C2/m", "property": "optical response and colour of a metal", "method": {"name": "r²SCAN", "program": "dft", "known_error": "In our tests on 21 metals, its reflectance near 633 nm missed the measured one by 4 percentage points in the median, but by 19 to 28 in copper, TiN and AuAl₂, and in an earlier test by 38 in VN."}, "notes": ["The spectrum is that of independent particles, without local fields or spin–orbit coupling. The free electrons' damping isn't calculated, but taken as 0.1 eV. The transitions between bands are smeared by 0.1 eV, and their lifetimes, which would smooth peaks and dips, are left out.", "A reflectance is a flat surface's at normal incidence, and the colour is that of its mirror reflection in daylight. They and ε are means over polarisations. The film is free-standing and has that mean ε, and the sunlight is AM1.5G. The sphere is far smaller than the wavelength, and a value for a range is a mean over photon energy.", "The lowest plasmon is taken as the first energy at which ε₁ rises through zero with an ε₂ under 2, or under 5 if that zero is sharp."], "values": {"unscreened_plasma_energy_of_free_electrons_eV": 4.92, "least_unscreened_plasma_energy_over_polarisations_eV": 4.59, "polarisation_of_plasmon_and_onset": "in the direction in which the crystal conducts best", "lowest_plasmon_eV": null, "interband_onset_eV": null, "reflectance_percent": {"450 nm": 55, "550 nm": 60, "633 nm": 60, "650 nm": 60}, "permittivity_at_633_nm": {"ε1": -5.2, "ε2": 21}, "interband_ε2": {"0.5 eV": 67, "0.75 eV": 47, "1 eV": 36, "1.25 eV": 28, "1.5 eV": 24, "2 eV": 21, "3 eV": 11, "5 eV": 5.8}, "plasmonic_quality_−ε1/ε2_at_633_nm": 0.25, "colour_CIELAB": {"L*": 82, "a*": -1, "b*": 4, "C*": 4}, "sunlight_absorbed_by_an_opaque_piece_percent": 37, "daylight_through_a_10_nm_film_percent": 24, "width_of_hyperbolic_range_eV": 0.0, "absorption_of_a_small_sphere_in_water_um2_per_um3": {"400 to 700 nm": 18, "700 to 1350 nm": 5.0}, "mean_interband_ε2_from_800_to_2500_nm": 38}, "structure": {"cell": {"a": 8.507, "b": 3.913, "c": 6.472, "beta": 104.77}, "sites": [["Pd", "4i", 0.3911, 0, 0.241], ["Pt", "2a", 0, 0, 0], ["Pt", "4i", 0.1319, 0, 0.4318], ["Al", "4i", 0.3118, 0, 0.8185]], "relaxed_in": "r²SCAN", "starting_structure": "a calculated one from the Alexandria database"}, "ground_state": {"method": "r²SCAN", "program": "dft", "energy_above_hull_meV_per_atom": 97, "magnetic_order": "none"}, "notes_on_the_results": {"notes": ["The free electrons' plasma energy is 4.92 eV (5.2 at 35° from a, 5.0 at 50° from c and 4.6 along b). The plasmon is given for light polarised in the direction in which the crystal conducts best. That polarisation's ε₁ first rises through zero at 4.32 eV, but with an ε₂ of 6.0 that is too damped to count as a plasmon. That polarisation has no plasmon up to 24 eV.", "For light polarised in the direction in which the crystal conducts best, the ε₂ of the transitions between bands is already over 1 at 0.3 eV, the lowest energy that is looked at, so no onset is given.", "At 633 nm, depending on the polarisation, the reflectance runs from 58 to 63%, a contrast of 5 points.", "The absorption of a small sphere of it in water has no strong, clear peak between 0.5 and 5 eV, but rises to 56 μm² per μm³ by 5 eV. The sphere's plasmon needs ε₁ near −3.5 and a small ε₂.", "From 4.28 eV to 4.48 eV, ε₁ is negative for one polarisation and positive for another. But to count as hyperbolic it has to be larger in size than ε₂ in both, and no such range is 0.05 eV wide. Within that stretch it comes nearest at 4.38 eV, where ε is −0.26 + 5.8i along b and 0.27 + 6.1i at 7° from c."]}, "run_times": {"this_property": ["r²SCAN single point with independent-particle optics (7 atoms, 576 k-points, 288-point k-mesh for the optics, 108 bands, k·p interpolation between the k-points): 2.3 min on 4 vCPUs (Intel Xeon)."]}}